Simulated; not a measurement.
{"step": "SiH2CH3* → SiHCH3* + H*", "face": "NiSi₂(111)", "about": "Part of a network of reactions for the thermal atomic layer deposition of NiSi2 on itself. The slab was cut from the crystal at rev-vdW-DF2's lattice (a = 5.437 Å), and is 10.9 Å thick, with its lowest 50% of atoms held and Si outermost. In rev-vdW-DF2 it had the lowest surface energy of 18 endings of 9 low-index faces that aren't polar, each in its smallest cell, at chemical potentials midway between those of the film's equilibria with its two neighbouring solids. In rev-vdW-DF2's tests of this slab with Cl, CO and an adatom, a finer k-mesh than the energies' moved an energy of adsorption by up to 0.02 eV (2.5%), a wider cell (where the site was the same) by 0.009 eV (1.1%), and more held layers by 0.01 eV (1.2%), where the percentages are of those energies' mean size.", "method": "Plane-wave PAW DFT in our DFT code. rev-vdW-DF2 made the structures and vibrations, from starts that learned potentials proposed, and r²SCAN+rVV10, optB88-vdW and RPBE are single points on those structures. optB88-vdW is close kin to rev-vdW-DF2, so their agreement shows little, and RPBE has no dispersion, so it binds large fragments too weakly. A star marks what is adsorbed. Each fragment is alone in its cell on a clean face, where a film that grows is crowded and rough. Energies are electronic, with no zero-point energy unless they say so. The slab is Ni36Si72, with its lowest 54 atoms held, in a cell of 1.15 nm² by 27.5 Å, with a dipole correction. Its k-mesh is 2×2 shifted for structures and 3×3 shifted for energies, which are extrapolated from a Gaussian smearing of 0.2 eV. Each energy had a search for lower electronic states. rev-vdW-DF2's also tested for a magnet, and the other methods have spin only where it found one. Wavenumbers are with the slab held still, so by the reduced mass the stretch of a bond to one of its atoms is too low, by up to about half where that atom is much the lighter. Reactants and products are each at their lowest found, and apart, from runs that aren't among those timed here. Atoms count as bonded within 1.22 times the sum of their covalent radii plus 0.1 Å, and hollows of different stacking aren't told apart.", "search": "The learned potential PET-MAD began 18 scans and 40 guesses with the bonds half made, and refined the lowest, which it also tried at 24 other places. Another learned potential climbed from 32 copies of the lowest tops. DFT tried 3 of the lowest paths, and a lower one may exist. Moves between sites and conformers are taken to be faster than the step. One calculator jumped between all these structures, which is the likely cause of any warning on its trajectory's energy.", "known_errors": ["Against 15 barriers of small molecules on Ru, Rh, Ir and NiAl, derived from measurements (three are those of functionals that match molecular beams, one of them RPBE), the mean absolute error was 0.41 eV (46% of the mean size) in rev-vdW-DF2, 0.50 (55%) in r²SCAN+rVV10, 0.35 (39%) in optB88-vdW and 0.16 (18%) in RPBE. On average rev-vdW-DF2 put the 7 from the gas 0.56 eV (77%) too low, the 5 splittings on the surface 0.29 eV (31%) too low and the 3 recombinations 0.28 eV (22%) too high. In rev-vdW-DF2, 29 differences between them of over 0.2 eV (0.87 on average) were 58% off, and 86% had the right sign. So rev-vdW-DF2 missed our pass mark (0.2 eV and 25%, with differences under 50% off and 85% right in sign). RPBE met it. Trends between faces are barely tested. No measured case had a halogen, a precursor or a large ligand, or was on Mo or a silicide.", "A random 162 steps were searched again on PET-MAD alone, about three times as hard and from another seed. In rev-vdW-DF2 its top was over 0.1 eV lower (about 14% of a typical barrier) in 24, and that much higher in 11. Only 10 of the lower ones were converged saddles that lead to the products, and those were at most 0.5 eV lower.", "As a test of the program alone, VASP made r²SCAN+rVV10 single points on the same structures for 1099 steps of smaller fragments without spin. Its barriers differed from our DFT code's by a mean 0.004 eV (0.6% of their mean size), and by at most 0.03."], "outcome": "The top is a saddle that was converged on DFT's forces, with a negative curvature along its mode. DFT relaxations from its two sides gave the structures before and after it. Those could stop at 0.05 eV/Å, so either may be a shelf and no true minimum.", "top_above_the_reactants_eV": {"rev-vdW-DF2": 0.76, "r²SCAN+rVV10": 0.85, "optB88-vdW": 0.86, "RPBE": 0.85, "range": "0.10 eV, 12% of their mean size (0.10 eV without RPBE)"}, "reaction_energy_eV": {"rev-vdW-DF2": 0.07, "r²SCAN+rVV10": -0.02, "optB88-vdW": 0.15, "RPBE": 0.12, "range": "0.17 eV, of values near zero (0.17 eV without RPBE)", "signs": "too near zero to tell"}, "rates": {"about": "By transition-state theory, at kT/h over the highest in free energy of the top and the two sides, with no tunnelling, diffusion or count of equivalent paths. Where two fragments meet, a constant is per site, and is to be multiplied by both coverages. The adsorbate's atoms vibrate harmonically on a rigid slab, with imaginary modes and those under 50 cm⁻¹ raised to that, which understates the entropy of what is loosely bound.", "°C": [200, 300, 400], "forward": {"rev-vdW-DF2_zero_point_change_to_the_top_eV": -0.05, "rev-vdW-DF2_prefactor_over_the_top_at_300_°C_per_s": "1.2e+12", "log10_rate_constant_per_s": {"rev-vdW-DF2": [4.4, 5.8, 6.7], "r²SCAN+rVV10": [3.5, 5.0, 6.1], "optB88-vdW": [3.4, 4.9, 6.0], "RPBE": [3.5, 5.0, 6.1], "range": [1.0, 0.9, 0.7], "range_without_RPBE": [1.0, 0.9, 0.7]}}, "backward": {"rev-vdW-DF2_zero_point_change_to_the_top_eV": -0.02, "rev-vdW-DF2_prefactor_over_the_top_at_300_°C_per_s": "3.0e+12", "log10_rate_constant_per_s": {"rev-vdW-DF2": [5.3, 6.6, 7.4], "r²SCAN+rVV10": [3.4, 5.0, 6.1], "optB88-vdW": [5.1, 6.4, 7.3], "RPBE": [4.9, 6.2, 7.2], "range": [1.9, 1.6, 1.3], "range_without_RPBE": [1.9, 1.6, 1.3]}}}, "in_rev-vdW-DF2": {"apart": {"SiH2CH3*": "Si to 1 Si", "SiHCH3*": "Si to 1 Ni and 2 Si", "H*": "H to 1 Si"}, "along_the_path": {"before": {"eV_against_the_top_on_the_structures_mesh": -0.17, "parting_Si5–H7_Å": 1.51, "bonded": "Si to 1 Ni and 2 Si"}, "top": {"eV_against_the_top_on_the_structures_mesh": 0.0, "parting_Si5–H7_Å": 1.58, "bonded": "Si to 1 Ni and 2 Si"}, "after": {"eV_against_the_top_on_the_structures_mesh": -0.67, "parting_Si5–H7_Å": 3.11, "bonded": "Si to 1 Ni and 2 Si; H to 1 Si"}}, "at_the_top": {"bonds_to_the_slab_Å": {"Si5–Ni(s)": [2.34], "Si5–Si(s)": [2.66, 2.73]}, "own_bonds_Å": {"C1–H2": 1.1, "C1–H3": 1.1, "C1–H4": 1.1, "C1–Si5": 1.89, "Si5–H6": 1.5, "Si5–H7": 1.58}, "bader_charge_e": 0.07, "bader_charges_e": {"C1": -0.7, "H2": 0.03, "H3": 0.03, "H4": 0.03, "Si5": 1.95, "H6": -0.63, "H7": -0.62}, "work_function_eV": {"clean": 4.74, "with_it": 4.43}, "d_band_centre_of_the_bonded_atoms_when_clean_eV": -2.67, "largest_move_of_a_slab_atom_Å": 0.14, "wavenumbers_cm-1": "184i 74 108 137 168 201 414 450 645 681 808 834 884 1223 1397 1399 1652 2072 2946 3022 3034", "structure_Å": "C1 0.00 0.00 3.01; H2 -1.06 0.21 2.79; H3 0.55 0.95 3.04; H4 0.07 -0.48 4.00; Si5 0.71 -1.17 1.71; H6 0.46 -2.61 2.08; H7 2.27 -1.19 1.94; Ni(s) 0.66 -0.70 -0.59; Si(s) -1.34 -1.81 0.03; Si(s) 2.66 -1.78 0.00"}}, "run_times": ["a search for a fragment's poses with the learned potential PET-MAD (115 atoms): 295 s on 16 vCPUs (AMD EPYC).", "a search for a step's saddles with the learned potential PET-MAD (115 atoms): 2,444 s on 16 vCPUs (AMD EPYC).", "rev-vdW-DF2 search for a saddle and its ends in our DFT code, with the learned potential PET-MAD choosing the steps (115 atoms): 997 s on 16 vCPUs (AMD EPYC).", "rev-vdW-DF2 relaxation of a slab in our DFT code (108 atoms): 33 s on 16 vCPUs (AMD EPYC).", "rev-vdW-DF2 single point on a slab in our DFT code, with a search for lower electronic states, 3 runs (108 to 115 atoms): 26 to 305 s each on 16 vCPUs (AMD EPYC).", "r²SCAN+rVV10 single point on a slab in our DFT code, with a search for lower electronic states, 2 runs (108 to 115 atoms): 128 to 154 s each on 16 vCPUs (AMD EPYC).", "optB88-vdW single point on a slab in our DFT code, with a search for lower electronic states, 2 runs (108 to 115 atoms): 47 to 63 s each on 16 vCPUs (AMD EPYC).", "RPBE single point on a slab in our DFT code, with a search for lower electronic states, 2 runs (108 to 115 atoms): 37 to 45 s each on 16 vCPUs (AMD EPYC).", "searches for saddles and their ends with a learned potential, and not DFT (115 atoms): 23 s on one shared H100.", "rev-vdW-DF2 force constants of an adsorbate by finite differences in our DFT code, 2 runs (115 atoms): 227 to 402 s each on 16 vCPUs (AMD EPYC)."]}